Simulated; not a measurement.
{"formula": "Y2WO6", "space_group": "P2_12_12_1", "property": "point defect", "of": {"defect": "interstitial O"}, "method": {"name": "HSE06 supercell at one k-point, with the atoms held where r²SCAN left them after a search in PBEsol, and corrected for its size", "program": "VASP 6.6.1, with our DFT code for the band gap and the permittivities, and pydefect 0.10.1 for the correction"}, "notes": ["Charges from +2 to −2 were calculated, in a supercell of 72 atoms whose images lie 10.4 Å apart. There, at one mean-value k-point, away from Γ, VASP relaxed 16 defect structures with PBEsol, and then, with r²SCAN, the best at each charge that the defect held. A relaxation stops, often at its first step in the second functional, once it is predicted to gain under 4 meV more in the first or 8 meV in the second, and that gain is counted. One that runs out of steps may have up to 50 meV left. The size correction (after Kumagai and Oba) uses a static permittivity of 16.9 to 19.6 by axis.", "Each charge's spin was chosen at a k-point that splits degenerate levels, and in PBEsol unless another came close there, so a higher one may be the true one. Only its likeliest places were calculated, so a lower one may have been missed. Only the nearest neighbours are listed, so longer bonds may be left out.", "In such a compound of W, HSE06's gap may be too wide as well as too narrow, and the levels' depths err with it.", "The remaining notes are on the crystal's structure and ground state.", "A real form can lie above another if it is made at high pressure or temperature. DFT can also misrank two forms, as r²SCAN puts rutile above anatase, and hcp Co above bcc.", "In a wide-gap oxide of Ti, V, Nb, Ta, Mo or W, the gap in r²SCAN is typically 0 to 15% below the measured edge of absorption, by our tests."], "caution": "Some of these results are doubtful; see the notes after them.", "structure": {"cell": {"a": 5.22, "b": 9.049, "c": 9.905}, "sites": [["Y", "4a", 0.0196, 0.103, 0.4656], ["Y", "4a", 0.0369, 0.2195, 0.8719], ["W", "4a", 0.0392, 0.495, 0.3471], ["O", "4a", 0.0827, 0.8439, 0.0307], ["O", "4a", 0.1749, 0.9528, 0.2965], ["O", "4a", 0.1831, 0.6374, 0.8194], ["O", "4a", 0.1932, 0.6392, 0.2365], ["O", "4a", 0.2307, 0.1129, 0.0679], ["O", "4a", 0.2525, 0.4102, 0.9936]], "relaxed_in": "r²SCAN", "starting_structure": "a measured one from the Crystallography Open Database"}, "values": {"host_band_gap_eV": 4.99, "stable_charges": [2, 1, 0, -2], "transition_levels": [{"charges": "+2/+1", "above_valence_band_eV": 1.39, "below_conduction_band_eV": 3.6}, {"charges": "+1/0", "above_valence_band_eV": 1.67, "below_conduction_band_eV": 3.32}, {"charges": "0/-2", "above_valence_band_eV": 2.73, "below_conduction_band_eV": 2.25}]}, "ground_state": {"method": "r²SCAN", "program": "our DFT code", "energy_above_hull_meV_per_atom": 16, "magnetic_order": "none"}, "notes_on_the_results": {"notes": ["VASP then ran HSE06 on five of the defect's structures and on the perfect cell, with the atoms held. Those are the states that were stable in r²SCAN or might become so, and the hybrid hasn't tested any other charge. The valence-band top is the perfect cell's highest level, moved by r²SCAN's step from its k-point to the true top, and the gap of 5.0 eV is HSE06's by our DFT code. These values leave out spin–orbit coupling, which narrows the ground state's gap by 0.08 eV.", "As the Fermi level rises through the gap, the defect's charge goes from +2 to +1, then 0, then −2. (+2/+1) lies 1.39 eV above the valence-band top and 3.60 eV below the conduction-band bottom. (+1/0) lies 1.67 eV above the valence-band top and 3.32 eV below the conduction-band bottom. (0/−2) lies 2.73 eV above the valence-band top and 2.25 eV below the conduction-band bottom. It takes more than one electron at once (negative U), and there the charge −1 lies 0.30 eV higher.", "Counting from the valence-band top, the study from r²SCAN's energies, in the same gap, has (+2/+1) at 1.25 eV; (+1/0) at 1.68 eV; (0/−2) at 2.61 eV.", "At a charge of −2, it has 1 W at 2.06 Å, 3 Y at 2.30 to 2.53 Å and 2 O at 2.30 to 2.36 Å, and one O atom has moved 1.2 Å away from it. At a charge of 0, it has 1 O at 1.46 Å. At a charge of +1, with one unpaired electron and 62% of the atoms' spin on one O, it has 1 O at 1.39 Å. At a charge of +2, it has 2 O at 1.47 Å.", "At a charge of +1, HSE06 leaves a force of 2.1 eV/Å, net of any in the perfect cell, on an atom, so that state might gain up to some tenths of an eV by relaxing.", "The remaining notes are on the crystal's structure and ground state.", "The crystal lies 16 meV per atom above another structure of this formula, one from the Materials Project in space group P2/c."], "on_the_method": {"known_error": "This sort of defect wasn't checked systematically, but donors' levels deeper than 0.1 eV were 0.3 eV from measured ones on average, and anion vacancies' 0.5 eV."}}, "run_times": {"this_property": ["Our DFT code, r²SCAN single point (36 atoms, 24 k-points): 27 s on 4 vCPUs (AMD EPYC).", "Our DFT code, HSE06 single point with band energies (36 atoms, 12 k-points, bands at 3 k-points): 3.7 min on 16 vCPUs (AMD EPYC).", "Our DFT code, r²SCAN single point with band energies (36 atoms, 54 k-points, bands at 4 k-points): 15 s on 16 vCPUs (AMD EPYC).", "Our DFT code, r²SCAN DFPT Γ-point phonons, permittivity and Born charges with their ground state (36 atoms, 24 k-points, further k-points of its own for the field's response): 2.8 min on 16 vCPUs (AMD EPYC).", "pydefect, finite-size charge corrections, 19 runs: 2 to 3 s each on 4 vCPUs (AMD EPYC), summing to 40 s.", "Its runs, timed or not, include those on the perfect crystal, and the semilocal search for the defect's structures."]}}